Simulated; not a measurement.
{"formula": "Sn2MoF8", "space_group": "P-1", "property": "band gap and magnetic moments under pressure", "method": {"name": "r²SCAN+U+rVV10 (U = 2.7 eV on Mo), from cells of slightly less and more volume with the shape and atoms relaxed, at 0 K", "program": "dft", "known_error": "In our tests of r²SCAN on nine mostly stiff crystals without moments, the gap's dE/d ln V was on average 1.0 eV from the measured one and its dE/dP 7 meV per GPa, though a soft crystal's error per GPa can be many times that, and those tests say nothing of a magnet's slopes."}, "notes": ["Its molecules, chains or layers are only weakly bound to one another, so the modulus, and any slope per GPa, is rough.", "The slopes leave out spin–orbit coupling, which can change them.", "The remaining notes are on the crystal's structure and ground state.", "r²SCAN+U+rVV10 can choose the wrong magnetic order, or give one to a crystal that really has none.", "With a U, an order of the d orbitals can distort a crystal far more than it really does."], "caution": "The crystal's structure or ground state is in some doubt; see the notes after the results.", "values": {"gap_slope_with_pressure_meV_per_GPa": -98.0, "gap_slope_with_log_volume_eV": 2.08, "least_direct_gap_slope_with_log_volume_eV": 2.08, "log_moment_slope_with_log_volume": 0.02, "hydrostatic_bulk_modulus_GPa": 21.2}, "structure": {"cell": {"a": 5.09, "b": 5.304, "c": 6.807, "alpha": 74.56, "beta": 70.3, "gamma": 87.02}, "sites": [["Sn", "2i", 0.3154, 0.3974, 0.3339], ["Mo", "1a", 0, 0, 0], ["F", "2i", 0.1085, 0.7044, 0.5095], ["F", "2i", 0.1707, 0.6501, 0.0801], ["F", "2i", 0.2403, 0.1407, 0.1182], ["F", "2i", 0.2859, 0.0992, 0.7183]], "relaxed_in": "r²SCAN+U+rVV10 (U = 2.7 eV on Mo)", "starting_structure": "a calculated one from the Alexandria database"}, "ground_state": {"method": "r²SCAN+U+rVV10", "program": "dft", "energy_above_hull_meV_per_atom": 75, "band_gap_eV": 1.83, "band_gap_with_spin_orbit_eV": 1.84, "magnetic_order": "ferromagnetic", "kind_of_order_is_decided_in_this_method": false}, "notes_on_the_results": {"notes": ["With 2% less and more volume (steps of 0.02 in ln V), and the shape and atoms relaxed, in the same magnetic order, the pressure changes by +0.46 and −0.39 GPa, which is a bulk modulus of 21.2 GPa. Each 1% of volume changes a by 0.45%, b by 0.35% and c by 0.17%, and the angles too.", "The r²SCAN+U+rVV10 gap changes by −41 meV when squeezed and by +42 meV when stretched, so dE/d ln V is 2.08 eV and dE/dP is −98.0 meV per GPa.", "The gap stays direct, so the least direct gap has nearly the same slope.", "The integral of the spin density's size, which is 0.19 μB per atom, changes by −0.03% when squeezed and by +0.03% when stretched, so d ln m/d ln V is 0.02. The net moment doesn't change.", "The remaining notes are on the crystal's structure and ground state.", "The crystal's relaxation began in space group C2/m with 11 atoms in the primitive cell, and didn't keep that symmetry.", "Started from a learned potential's guess instead, DFT relaxes the crystal into another form, with space group P-1 and 14.43 Å³ per atom, which is 14 meV per atom lower, and which the energy above the hull doesn't count.", "The magnetic order is undecided, since the lowest states are too close to rank with confidence.", "The gap depends on the order: in r²SCAN+U+rVV10 and on the same k-points, another state, with opposed spins and no net moment, has a gap that is 0.16 eV wider.", "The gap in r²SCAN+U+rVV10 may be too narrow, but a U on Mo or W can also open a gap in a crystal that is really a metal."]}, "run_times": {"this_property": ["r²SCAN+U+rVV10 relaxation in a fixed cell, 9 runs (11 atoms, 240 k-points, spin-polarised): from 16 s (1 step) to 70 s (7 steps) on 16 vCPUs (AMD EPYC), summing to 7.9 min.", "r²SCAN+U+rVV10 single point with band energies, 3 runs (11 atoms, 240 k-points, bands at 108 k-points, spin-polarised): 18 to 21 s each on 16 vCPUs (AMD EPYC), summing to 59 s.", "Together these used 2.4 vCPU-hours."]}}